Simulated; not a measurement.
{"formula": "MgInGaF6", "space_group": "P312", "property": "Pockels effect", "method": {"name": "r²SCAN perturbation theory for χ⁽²⁾, the Raman tensors, the Born charges and the vibrations at Γ, in a clamped cell at 0 K and at low optical frequency", "program": "The DFT code, with our own scripts for combining those by Veithen, Gonze and Ghosez's formula", "known_error": "In our tests on ten bulk crystals with gaps over 1.5 eV in r²SCAN, a main entry was typically 16% from the measured one and 0.6 to 1.3 times it, but three or four times off against films of AlN and GaN, and other entries were rougher."}, "notes": ["r is in Voigt's notation, with x along a and z along c. Symmetry gives the entries that aren't listed, and all change sign in the inverted crystal.", "Each largest value is over all polarisations of the light and directions of the field. The field's sense, which isn't given, is the one that makes r positive, and its parts' signs follow that.", "A field E changes the refractive index n by −n³rE/2.", "A direction in square brackets is a lattice vector's.", "The remaining notes are on the crystal's structure and ground state.", "The gap of a halide in r²SCAN is typically 25 to 35% too narrow, by our tests."], "values": {"largest_r_pm_per_V": 1.92, "largest_n3r_pm_per_V": 7.27, "largest_n3r_over_the_permittivity_along_the_field_pm_per_V": 0.82, "of_the_largest_r": {"light_polarised": "at θ = 63° from z and φ = 60° from x", "field": "along [1 −1 0]", "electrons_part_pm_per_V": -0.03, "ions_part_pm_per_V": 1.95, "clamped_permittivity_along_the_field": 8.87, "vibrations_that_give_most": [{"frequency_cm-1": 53, "part_pm_per_V": 1.7, "kinetic_energy": "64% on In, 21% on F and 11% on Ga"}]}, "r_pm_per_V": {"r22": -1.43, "r41": 0.98}, "electrons_parts_pm_per_V": {"r22": 0.03, "r41": 0.0}, "ions_parts_pm_per_V": {"r22": -1.46, "r41": 0.98}, "refractive_indices_for_light_polarised": {"across c": 1.556, "along c": 1.568}}, "structure": {"cell": {"a": 5.213, "c": 5.99}, "sites": [["Mg", "1a", 0, 0, 0], ["In", "1d", "1/3", "2/3", 0.5], ["Ga", "1e", "2/3", "1/3", 0], ["F", "6l", 0.3464, 0.0515, 0.823]], "relaxed_in": "r²SCAN", "starting_structure": "a calculated one from the Alexandria database"}, "ground_state": {"method": "r²SCAN", "program": "dft", "energy_above_hull_meV_per_atom": 34, "magnetic_order": "none"}, "notes_on_the_results": {"notes": ["The electrons' response keeps r²SCAN's own gap, which is about 4.5 eV on its k-mesh, though a mesh can miss the band edges. The cell is clamped, as above its acoustic resonances, so the part that a piezoelectric strain adds is left out.", "An assumed error of 0.06 eV/Å² in the force constants could change the largest r by about 0.20 pm/V.", "The product n³r is largest for about the same light and field as r.", "The ratio of n³r to the clamped permittivity along the field is largest for about the same light and field as r."]}, "run_times": {"this_property": ["r²SCAN DFPT Raman tensors and χ⁽²⁾ with their ground state (9 atoms, 3×3×3 k-mesh, 180-point k-mesh for the density and further k-points of its own for the field's response): 27 s on 16 vCPUs (AMD EPYC).", "r²SCAN DFPT Γ-point phonons, permittivity and Born charges with their ground state (9 atoms, 81 k-points, further k-points of its own for the field's response): 20 s on 16 vCPUs (AMD EPYC).", "Together these used 13 vCPU-minutes."]}}